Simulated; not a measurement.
{"series": "Scattering at the faces of Rh (fcc), with a thin quenched layer of Ta", "what_changes": "the face", "about": "These values are gathered from the members' own records, and the series may have further members that aren't given here. A pair of members is compared in the methods that have both. The methods disagree on it if two put it in opposite orders, each by more than any stated margin, and it's otherwise too close to tell if one is within that margin. Signs are counted likewise. A percentage is null where the mean size is within the margin. Agreement between methods doesn't show that they're right.", "quantities": [{"quantity": "drift_lost", "methods_and_checks": ["Plane-wave PAW DFT in the DFT code gave the probabilities with which the face reflects each Bloch state at the Fermi level of a half-infinite crystal into each other one. Boltzmann's equation then gave what that costs a current along the face, with the crystal's own band velocities and one mean free path for all states. Nothing is fitted. Structures were relaxed in r²SCAN (with rVV10 under a sheet), in cells about 1 nm wide, but for steps and ordered layers. A learned potential first relaxed any defects and roughness, and annealed or melted any cover that was laid at random, which may have ordered. All methods share those structures. Faces and their endings were chosen by their geometry, and not by their energies. drift_lost is 0 for a face that keeps every electron's velocity along it, and 1 for a diffuse one, and it passes 1 where electrons are turned back. One minus it is the specularity that gives a thick film the same resistivity under Fuchs' boundary condition on this crystal's own Fermi surface. That isn't the one that the free-electron formula would fit, nor the share that keeps its wavevector. The added resistivity times the thickness is for one such face on a film that is much thicker than the mean free path, and doesn't depend on that path. Both are means over the current's directions in the face, unless one is named. A point defect's cross-section is the rise in drift_lost over the flat bare face's, times the area for each defect. The atoms are frozen. Left out are roughness on scales beyond the cell, any conduction by surface states or by a covering layer itself, collisions while an electron lingers at the face, and a thin film's own quantised bands. This method missed its lab check. The main method differed from 14 measured rises in resistivity of thin single-crystal films, of 6 elemental metals, by a factor of 1.8 on average (all too low), with a guessed roughness or cover and the other face diffuse. In the one magnet it was over fourfold too low. It differed from 12 measured effects of covering or roughening a face by a factor of 2.0 on average, and on differences between one metal's covers did hardly better than predicting none. Nearly all of those measurements are from one laboratory. No compound has a firm check. Earlier calculations of scattering at faces missed too. For adsorbates in eight small cells, a cutoff of 570 eV, a thicker slab and a denser self-consistent mesh each moved drift_lost by at most 1.5%, four times the summed k-points by at most 3% (but one bare face's by 7%), and a deeper and finer relaxation by at most 6%. Cells 1.5 times as wide moved it by at most 3% for four rough faces and by +13% for an oxidised one, and raised four lone adsorbates' cross-sections by 0 to 23%. A smearing of 0.2 eV can itself change a face's reflections. Quantum wave packets, in tight-binding models fitted to DFT, were run on wide unrelaxed films 4 to 10 nm thick, with a lifetime of 15 fs. Their rise over the bulk's resistivity was the following multiple of this model's for the same finite film: 1.07 to 1.4 for rough Cu(111) and Cu(100), 1.4 to 1.6 for rough Rh(111), 1.6 to 2.4 for rough Mo(100), 0.8 to 0.9 for flat Cu(111), 1.2 to 1.3 for flat Rh(111), and 1.6 to 1.9 for flat Mo(100). On flat Cu(100) they gave a rise of 2 to 4%, where this model gives under 0.5%."], "members": [{"member": "Rh(111)", "note": "So thin a metal can crystallise as it cools, and its scattering then hangs on how its count of atoms fits the cell. Here each sample formed planes, of 13+13 atoms. The two samples have the same energy within 5 meV, and are probably one ordered structure, so their mean isn't one over disorder.", "r²SCAN": 0.789, "PBEsol": 0.789, "LAK": 0.808}, {"member": "Rh(100)", "note": "So thin a metal can crystallise as it cools, and its scattering then hangs on how its count of atoms fits the cell. Here each sample formed planes, of 15+15 or 14+1+15 atoms.", "r²SCAN": 0.749, "PBEsol": 0.734, "LAK": 0.761}], "agreement": {"margin": 0.02, "all methods": {"on_each_member's_sign": {"agree": 2, "disagree": 0}, "on_each_pair's_order": {"agree": 1, "disagree": 0}}, "PBEsol against r²SCAN": {"on_each_member's_sign": {"agree": 2, "disagree": 0}, "on_each_pair's_order": {"agree": 1, "disagree": 0}, "mean_difference": -0.0075, "mean_absolute_difference_as_percent_of_the_mean_size": 1.0, "mean_absolute_difference_in_changes_between_members_as_percent_of_their_mean_size": 37.5}, "LAK against r²SCAN": {"on_each_member's_sign": {"agree": 2, "disagree": 0}, "on_each_pair's_order": {"agree": 1, "disagree": 0}, "mean_difference": 0.0155, "mean_absolute_difference_as_percent_of_the_mean_size": 2.0, "mean_absolute_difference_in_changes_between_members_as_percent_of_their_mean_size": 17.5}}}, {"quantity": "one face's added resistivity times the film's thickness, in µΩ cm nm", "methods_and_checks": ["Plane-wave PAW DFT in the DFT code gave the probabilities with which the face reflects each Bloch state at the Fermi level of a half-infinite crystal into each other one. Boltzmann's equation then gave what that costs a current along the face, with the crystal's own band velocities and one mean free path for all states. Nothing is fitted. Structures were relaxed in r²SCAN (with rVV10 under a sheet), in cells about 1 nm wide, but for steps and ordered layers. A learned potential first relaxed any defects and roughness, and annealed or melted any cover that was laid at random, which may have ordered. All methods share those structures. Faces and their endings were chosen by their geometry, and not by their energies. drift_lost is 0 for a face that keeps every electron's velocity along it, and 1 for a diffuse one, and it passes 1 where electrons are turned back. One minus it is the specularity that gives a thick film the same resistivity under Fuchs' boundary condition on this crystal's own Fermi surface. That isn't the one that the free-electron formula would fit, nor the share that keeps its wavevector. The added resistivity times the thickness is for one such face on a film that is much thicker than the mean free path, and doesn't depend on that path. Both are means over the current's directions in the face, unless one is named. A point defect's cross-section is the rise in drift_lost over the flat bare face's, times the area for each defect. The atoms are frozen. Left out are roughness on scales beyond the cell, any conduction by surface states or by a covering layer itself, collisions while an electron lingers at the face, and a thin film's own quantised bands. This method missed its lab check. The main method differed from 14 measured rises in resistivity of thin single-crystal films, of 6 elemental metals, by a factor of 1.8 on average (all too low), with a guessed roughness or cover and the other face diffuse. In the one magnet it was over fourfold too low. It differed from 12 measured effects of covering or roughening a face by a factor of 2.0 on average, and on differences between one metal's covers did hardly better than predicting none. Nearly all of those measurements are from one laboratory. No compound has a firm check. Earlier calculations of scattering at faces missed too. For adsorbates in eight small cells, a cutoff of 570 eV, a thicker slab and a denser self-consistent mesh each moved drift_lost by at most 1.5%, four times the summed k-points by at most 3% (but one bare face's by 7%), and a deeper and finer relaxation by at most 6%. Cells 1.5 times as wide moved it by at most 3% for four rough faces and by +13% for an oxidised one, and raised four lone adsorbates' cross-sections by 0 to 23%. A smearing of 0.2 eV can itself change a face's reflections. Quantum wave packets, in tight-binding models fitted to DFT, were run on wide unrelaxed films 4 to 10 nm thick, with a lifetime of 15 fs. Their rise over the bulk's resistivity was the following multiple of this model's for the same finite film: 1.07 to 1.4 for rough Cu(111) and Cu(100), 1.4 to 1.6 for rough Rh(111), 1.6 to 2.4 for rough Mo(100), 0.8 to 0.9 for flat Cu(111), 1.2 to 1.3 for flat Rh(111), and 1.6 to 1.9 for flat Mo(100). On flat Cu(100) they gave a rise of 2 to 4%, where this model gives under 0.5%."], "members": [{"member": "Rh(111)", "note": "So thin a metal can crystallise as it cools, and its scattering then hangs on how its count of atoms fits the cell. Here each sample formed planes, of 13+13 atoms. The two samples have the same energy within 5 meV, and are probably one ordered structure, so their mean isn't one over disorder.", "r²SCAN": 4.09, "PBEsol": 4.12, "LAK": 4.18}, {"member": "Rh(100)", "note": "So thin a metal can crystallise as it cools, and its scattering then hangs on how its count of atoms fits the cell. Here each sample formed planes, of 15+15 or 14+1+15 atoms.", "r²SCAN": 4.99, "PBEsol": 4.92, "LAK": 5.02}], "agreement": {"margin": 0.3, "all methods": {"on_each_member's_sign": {"agree": 2, "disagree": 0}, "on_each_pair's_order": {"agree": 1, "disagree": 0}}, "PBEsol against r²SCAN": {"on_each_member's_sign": {"agree": 2, "disagree": 0}, "on_each_pair's_order": {"agree": 1, "disagree": 0}, "mean_difference": -0.02, "mean_absolute_difference_as_percent_of_the_mean_size": 1.1, "mean_absolute_difference_in_changes_between_members_as_percent_of_their_mean_size": 11.1}, "LAK against r²SCAN": {"on_each_member's_sign": {"agree": 2, "disagree": 0}, "on_each_pair's_order": {"agree": 1, "disagree": 0}, "mean_difference": 0.06, "mean_absolute_difference_as_percent_of_the_mean_size": 1.3, "mean_absolute_difference_in_changes_between_members_as_percent_of_their_mean_size": 6.7}}}]}